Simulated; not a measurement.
{"formula": "RaThAs2", "space_group": "R-3m", "property": "relaxed structure and formation energy", "method": {"name": "r²SCAN+rVV10", "program": "our DFT code", "known_error": "On compounds with a large volume per atom in our tests, it missed measured formation enthalpies by 0.06 eV per atom and volumes by 1.7% on average."}, "notes": ["A learned potential took the relaxation's first steps, and DFT finished it. No distortion of lower symmetry was looked for, except any that an order of spins or orbitals brings, so the crystal may be unstable against one.", "The values with spin–orbit coupling rest on a further run, with no atom moved. All the others leave it out. In our tests on ThN and ThTe, the coupling raised the formation energy by 0.01 eV per atom in our DFT code, but by 0.06 and 0.03 in VASP.", "The hull is built from a list of measured and predicted phases of these elements, in the same method. Most of those were relaxed by a learned potential and then loosely by DFT, which in a few left the potential's cell as it was.", "In our tests the cohesive energies of Th to Cm missed by up to 1 eV per atom.", "The formation energy is relative to bcc Ra, fcc Th and grey As.", "Our list of phases has no other structure of this formula, so none was compared.", "Nearly all the compounds of Ra from which the hull is built are copies of like elements' compounds, so a missing competing phase is likelier than usual.", "With spin–orbit coupling a gap in r²SCAN+rVV10 is usually too narrow, so it needn't be nearer the real one than the gap without."], "caution": "Some of these results are doubtful; see the notes after them.", "values": {"formation_energy_eV_per_atom": -1.488, "energy_above_hull_meV_per_atom": 0, "cohesive_energy_eV_per_atom": 5.03, "band_gap_eV": 0.6, "gap_is_direct": false, "least_direct_gap_eV": 0.76, "density_g_per_cm3": 7.66, "volume_Å3_per_atom": 32.94, "magnetic_order": "none", "formation_energy_with_spin_orbit_eV_per_atom": -1.492, "band_gap_with_spin_orbit_eV": 0.48, "least_direct_gap_with_spin_orbit_eV": 0.53, "dimensions_of_bonding": 3, "is_polar": false, "nearest_neighbours_Å": {"Th–As": 3.02, "Ra–As": 3.42}, "neighbours": {"Ra": "6 As at 3.42 Å [RaAs₆ octahedron, angles 81 to 99°]", "Th": "6 As at 3.02 Å [ThAs₆ octahedron, angles 85 to 95°]", "As": "3 Th at 3.02 Å and 3 Ra at 3.42 Å"}, "lowest_mixture_of_other_formulas": [{"formula": "Ra5As4", "space_group": "Cmce", "share_of_atoms": 0.375, "formation_energy_eV_per_atom": -1.208, "structure_is_by_analogy": true}, {"formula": "RaTh3As4", "space_group": "P6_3/mmc", "share_of_atoms": 0.333, "formation_energy_eV_per_atom": -1.538, "structure_is_by_analogy": true}, {"formula": "Th3As4", "space_group": "I-43d", "share_of_atoms": 0.292, "formation_energy_eV_per_atom": -1.566, "structure_is_from": "the Materials Project"}], "energy_above_that_mixture_meV_per_atom": -66}, "structure": {"cell": {"a": 4.448, "c": 23.076}, "sites": [["Ra", "3a", 0, 0, 0], ["Th", "3b", 0, 0, 0.5], ["As", "6c", 0, 0, 0.2353]], "relaxed_in": "r²SCAN+rVV10", "before_relaxation": {"source": "a guess, made by putting other elements into another crystal's structure, with its cell estimated from like compounds, by learned potentials and a fit to DFT's volumes", "space_group": "R-3m", "cell": {"a": 4.456, "c": 23.22}, "sites": [["Ra", "3a", 0, 0, 0], ["Th", "3b", 0, 0, 0.5], ["As", "6c", 0, 0, 0.2349]]}}, "notes_on_the_results": {"notes": ["With a gap as narrow as this crystal's, r²SCAN+rVV10 can put the wrong valley lowest, as it does in Ge.", "Through its 6 As, Ra shares edges with 6 Ra and 6 Th, and corners with 6 Th. Through its 6 As, Th shares edges with 6 Ra and 6 Th, and corners with 6 Ra.", "The relaxed crystal is itself among the listed phases, one built by analogy with a form of BaThAs₂.", "Radium and thorium have no stable isotopes, so this crystal is radioactive.", "No moments survive from a start with parallel spins.", "The band gap is indirect, from Γ to the zone-boundary point k = (0, 0.5, 1). The least direct gap lies at the zone-boundary point k = (0, 0.5, 1). Here k is in the reciprocal axes of the conventional cell.", "At its size, the gap in r²SCAN+rVV10 is typically 20 to 40% too narrow, by our tests, and can be under half the real one."]}, "run_times": {"relaxation_and_ground_state": ["The learned potential PET-MAD, first guess at the structure, which DFT may not use (4 atoms): 10 s on 4 vCPUs (AMD EPYC).", "Our DFT code, r²SCAN+rVV10 single point, 4 runs (4 atoms): from 15 s (108 k-points) to 27 s (75 k-points, spin-polarised) on 4 vCPUs (Intel Xeon), summing to 74 s.", "Our DFT code, r²SCAN+rVV10 relaxation (4 atoms, 196 k-points, 4 steps): 42 s on 4 vCPUs (Intel Xeon).", "Our DFT code, r²SCAN+rVV10 single point with band energies, 2 runs (4 atoms, 196 k-points): 11 s (bands at 8 k-points) and 21 s (bands at 99 k-points) on 4 vCPUs (Intel Xeon).", "Our DFT code, r²SCAN+rVV10+SOC single point with band energies (4 atoms, 108 k-points, bands at 9 k-points): 37 s on 4 vCPUs (Intel Xeon).", "Our DFT code, r²SCAN+rVV10+SOC single point with band energies (4 atoms, 108 k-points, with a search for the band edges over many further k-points): 30 s on 16 vCPUs (AMD EPYC).", "Together these used 21 vCPU-minutes."]}}